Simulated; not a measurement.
{"formula": "PdGeRuO6", "space_group": "P4_2nm", "property": "band gap and magnetic moments under pressure", "method": {"name": "r²SCAN, from cells of slightly less and more volume with the shape and atoms relaxed, at 0 K", "program": "dft", "known_error": "In our tests of r²SCAN on nine mostly stiff crystals without moments, the gap's dE/d ln V was on average 1.0 eV from the measured one and its dE/dP 7 meV per GPa, though a soft crystal's error per GPa can be many times that, and those tests say nothing of a magnet's slopes."}, "notes": ["The remaining notes are on the crystal's structure and ground state.", "r²SCAN can choose the wrong magnetic order, or give one to a crystal that really has none."], "caution": "Some of these results are doubtful; see the notes after them.", "values": {"gap_slope_with_pressure_meV_per_GPa": 2.7, "gap_slope_with_log_volume_eV": -0.65, "least_direct_gap_slope_with_log_volume_eV": -0.65, "log_moment_slope_with_log_volume": 0.61, "hydrostatic_bulk_modulus_GPa": 241}, "structure": {"cell": {"a": 4.494, "c": 9.102}, "sites": [["Pd", "2a", 0, 0, 0], ["Ge", "2a", 0, 0, 0.3329], ["Ru", "2a", 0, 0, 0.6648], ["O", "4c", 0.1872, 0.1872, 0.4945], ["O", "4c", 0.1924, 0.1924, 0.1743], ["O", "4c", 0.1997, 0.1997, 0.8313]], "relaxed_in": "r²SCAN", "starting_structure": "a calculated one from the Alexandria database"}, "ground_state": {"method": "r²SCAN", "program": "dft", "energy_above_hull_meV_per_atom": 26, "band_gap_eV": 0.53, "magnetic_order": "antiferromagnetic"}, "notes_on_the_results": {"notes": ["With 2% less and more volume (steps of 0.02 in ln V), and the shape and atoms relaxed, in the same magnetic order, the pressure changes by +5.07 and −4.55 GPa, which is a bulk modulus of 241 GPa. Each 1% of volume changes a by 0.41% and c by 0.19%.", "The r²SCAN gap changes by +13 meV when squeezed and by −13 meV when stretched, so dE/d ln V is −0.65 eV and dE/dP is 2.7 meV per GPa.", "The gap stays direct, so the least direct gap has nearly the same slope.", "The integral of the spin density's size, which is 0.23 μB per atom, changes by −1.14% when squeezed and by +1.29% when stretched, so d ln m/d ln V is 0.61.", "A slope of under 1 eV in the volume is within the method's error, so even its sign is unsure.", "The remaining notes are on the crystal's structure and ground state.", "Without a U, the gap in r²SCAN of a compound with moments on an open d shell can be several times too narrow.", "The ground state leaves out spin–orbit coupling, which is strong on Ru, and can change or remove the moments, and with them the order and any gap."]}, "run_times": {"this_property": ["r²SCAN relaxation in a fixed cell, 7 runs (36 atoms, 108 k-points, spin-polarised): from 1.7 min (5 steps) to 3.1 min (6 steps) on 16 vCPUs (Intel Xeon), summing to 18 min.", "r²SCAN single point with band energies, 3 runs (36 atoms, 108 k-points, spin-polarised): from 83 s to 1.9 min (both of those: bands at 47 k-points) on 16 vCPUs (Intel Xeon), summing to 4.7 min.", "Together these used 5.9 vCPU-hours."]}}